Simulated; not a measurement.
{"formula": "CuS", "space_group": "P6_3/mmc", "property": "a first look at the phonon spectrum and its stability", "method": {"name": "harmonic phonons in a learned potential, starting from the crystal as relaxed in r²SCAN", "program": "the learned potential PET-MAD", "settings": {"potential": "PET-MAD"}, "run_in": "PET-MAD", "by_quantity": ["standard entropy: PET-MAD, harmonic, on a structure that the potential relaxed and DFT didn't, at 298 K", "heat capacity: PET-MAD, harmonic, at constant volume, on a structure that the potential relaxed and DFT didn't, at 298 K", "highest phonon at Γ without LO–TO splitting: PET-MAD, harmonic, on a structure that the potential relaxed and DFT didn't"], "in_general": "The potential, and not DFT, relaxes the crystal. Force constants come from moving each atom in a supercell. A potential has no electric fields or spins, so the LO–TO splitting is missing. In PET-MAD, 14 of 217 non-magnetic crystals known at room temperature have imaginary modes, and nine in ten of the stable ones' entropies lie within 8% of measured ones (CRC Handbook; Robie and Hemingway, 1995). The potential gives the forces, and no DFT is run. Our own scripts relax the crystal, and find the force constants and frequencies at the calculated wavevectors. phonopy interpolates, and the scripts sum over its modes."}, "notes": ["Dispersion: every mode's frequency in cm⁻¹ along three lines from Γ, in the reciprocal axes of the conventional cell, up to the wave that doubles the primitive cell. A point with * is interpolated. On a superlattice under 10 Å across, a low mode with * can be off by half or more, as one was in HfVGe."], "values": {"has_no_imaginary_phonon_by_a_learned_potential": true, "lowest_optical_phonon_at_Γ_(negative_if_imaginary)_by_a_learned_potential_in_cm⁻¹": 17, "highest_phonon_at_Γ_without_the_LO_shift_by_a_learned_potential_in_cm⁻¹": 440, "lowest_phonon_among_the_waves_that_double_the_cell_(negative_if_imaginary)_by_a_learned_potential_in_cm⁻¹": 14, "most_imaginary_phonon_(negative_or_0_if_there_is_none)_by_a_learned_potential_in_cm⁻¹": 0, "top_of_the_phonon_spectrum_by_a_learned_potential_in_cm⁻¹": 440, "mean_phonon_frequency_by_a_learned_potential_in_cm⁻¹": 200, "ratio_of_the_lowest_phonon_gap's_upper_edge_to_its_lower_(1_if_there_is_no_gap)_by_a_learned_potential": 1.1, "zero-point_energy_by_a_learned_potential_in_meV_per_atom": 37.2, "vibrational_entropy_at_298_K_by_a_learned_potential_in_J/(K·mol_of_atoms)": 33.0, "harmonic_heat_capacity_at_298_K_by_a_learned_potential_in_J/(K·mol_of_atoms)": 22.6}, "structure": {"cell": {"a": 3.771, "c": 16.34}, "sites": [["Cu", "2c", "1/3", "2/3", 0.25], ["Cu", "4f", "1/3", "2/3", 0.6071], ["S", "2d", "1/3", "2/3", 0.75], ["S", "4e", 0, 0, 0.0643]], "relaxed_in": "r²SCAN", "starting_structure": "a measured one from the Crystallography Open Database"}, "notes_on_the_results": {"notes": ["Harmonic phonons in the learned potential PET-MAD, which learned r²SCAN, from moving each atom in a supercell at least 7 Å across. The potential itself relaxed the crystal, to 16.78 Å³ per atom, and every value here is for that structure, which DFT didn't relax.", "Stability: no mode is imaginary at the wavevectors that were calculated, and the interpolation finds none between them, though it can miss a weak instability to a uniform strain.", "At Γ the optical modes are at 17 (×2), 17, 18, 21 (×2), 28 (×2), 59 (×2), 63 (×2), 104, 113, 145, 193, 208, 235 (×2), 236 (×2), 257 (×2), 257 (×2), 266, 284, 357 (×2), 357 (×2), 435 and 440 cm⁻¹. No mode elsewhere is higher.", "On the zone's boundary, where a wave doubles the cell, the lowest mode at each point is 14 cm⁻¹ at A, 41 cm⁻¹ at M and 42 cm⁻¹ at L. The softest has 67% of its kinetic energy on Cu and 33% on S, and moves the atoms mostly perpendicular to c.", "Branches, with each element's share of their kinetic energy: 20 from 0 to 214 cm⁻¹ (80% Cu, 20% S); 10 from 235 to 331 cm⁻¹ (87% S, 13% Cu); 4 from 348 to 397 cm⁻¹ (79% S, 21% Cu); 2 from 428 to 440 cm⁻¹ (100% S). The widest gap between them spans 31 cm⁻¹. The lowest gap runs from 214 to 235 cm⁻¹, and the frequency of its upper edge is 1.10 times that of its lower edge.", "The mean frequency is 200 cm⁻¹. By element it is 125 for Cu and 276 for S. At 298 K the root-mean-square displacement along one axis, averaged over all directions, is 0.159 Å for Cu and 0.110 Å for S. On a superlattice under 10 Å across they may be off by 5% or more, since it has few of the long waves on which they rest.", "The zero-point energy is 37.2 meV per atom, and the vibrational free energy, with it, is −17 meV per atom at 298 K, −149 at 600 K and −382 at 1000 K. At 298 K the entropy is 33.0 and the heat capacity at constant volume 22.6 J/(K·mol of atoms), which is 91% of 3R. These leave out anharmonicity, thermal expansion and any part of the electrons or spins.", "Along (ζ, 0, 0), ζ = 0: 0 (×3), 17 (×2), 17, 18, 21 (×2), 28 (×2), 59 (×2), 63 (×2), 104, 113, 145, 193, 208, 235 (×2), 236 (×2), 257 (×2), 257 (×2), 266, 284, 357 (×2), 357 (×2), 435, 440; ζ = 1/4*: 31, 32, 41, 42, 50, 52, 57, 73, 76, 84, 95, 103, 110, 119, 123, 137, 146, 149, 192, 200, 248, 249, 262, 265, 266, 271 (×2), 273, 293, 294, 361, 361, 370, 370, 432, 435; ζ = 1/2: 41, 43, 55, 55, 69, 73, 76, 82, 84, 97, 105, 111, 127, 135, 141, 141, 195, 196, 206, 206, 260, 262, 262, 263, 285 (×2), 298, 299, 330, 331, 362, 364, 382, 383, 429, 430.", "Along (ζ, ζ, 0), ζ = 0: as above; ζ = 1/3*: 44 (×2), 85 (×2), 91, 92, 98 (×2), 100, 103, 106 (×2), 134 (×2), 139, 140, 196, 196, 214 (×2), 259 (×2), 282 (×2), 283 (×2), 315 (×2), 315 (×2), 348 (×2), 394, 397, 428, 429; ζ = 1/2: 41, 43, 55, 55, 69, 73, 76, 82, 84, 97, 105, 111, 127, 135, 141, 141, 195, 196, 206, 206, 260, 262, 262, 263, 285 (×2), 298, 299, 330, 331, 362, 364, 382, 383, 429, 430.", "Along (0, 0, ζ), ζ = 0: as above; ζ = 1/4*: 8 (×2), 16 (×2), 17, 17, 21 (×2), 26 (×2), 33, 60 (×2), 62 (×2), 87, 125, 143, 195, 205, 236 (×2), 236 (×2), 257 (×2), 257 (×2), 270, 282, 357 (×2), 357 (×2), 436, 439; ζ = 1/2: 14 (×4), 17 (×2), 23 (×4), 61 (×4), 62 (×2), 136 (×2), 200 (×2), 236 (×4), 257 (×4), 276 (×2), 357 (×4), 438 (×2)."]}, "run_times": {"this_calculation": ["The learned potential PET-MAD, relaxation, and finite-displacement phonons in a supercell (96 atoms, 72 displacements): 32 s on 4 vCPUs (Intel Xeon).", "phonopy, phonon spectrum and thermal properties from given force constants (12 atoms): 2 s on 4 vCPUs (AMD EPYC).", "phonopy, phonon dispersion from given force constants (12 atoms): 2 s on 4 vCPUs (AMD EPYC).", "Together these used 2.4 vCPU-minutes."]}}